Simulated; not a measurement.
{"formula": "Mg2ZnP2", "space_group": "P3m1", "property": "point defect", "of": {"defect": "Eu on Zn's site"}, "method": {"name": "HSE06 supercell at one k-point, with the atoms held where r²SCAN left them after a search in PBEsol, and corrected for its size", "program": "VASP 6.6.1, with our DFT code for the band gap and the permittivities, and pydefect 0.10.1 for the correction", "known_error": "Levels of a 4f shell weren't checked against measurement, but in r²SCAN Eu's lay 1.1 and 2.9 eV nearer the valence band, in two crystals, than an empirical model of spectra puts them."}, "notes": ["Charges from +3 to −3 were calculated, in a supercell of 50 atoms whose images lie 9.6 Å apart. There, at one mean-value k-point, away from Γ, VASP relaxed 24 defect structures with PBEsol, and then, with r²SCAN, the best at each charge that the defect held. A relaxation stops, often at its first step in the second functional, once it is predicted to gain under 4 meV more in the first or 8 meV in the second, and that gain is counted. One that runs out of steps may have up to 50 meV left. The size correction (after Kumagai and Oba) uses a static permittivity of 22 to 26 by axis.", "VASP then ran HSE06 on four of the defect's structures and on the perfect cell, with the atoms held. Those are the states that were stable in r²SCAN or might become so, with any other spin that lay lowest in PBEsol but that neither of the two could hold, and the hybrid hasn't tested any other charge. The valence-band top is the perfect cell's highest level, moved by r²SCAN's step from its k-point to the true top, and the gap of 1.7 eV is HSE06's by our DFT code.", "Each charge's spin was set by Hund's rule.", "The remaining notes are on the crystal's structure and ground state.", "The gap in r²SCAN is typically 20 to 30% too narrow, by our tests."], "caution": "Some of these results are doubtful; see the notes after them.", "structure": {"cell": {"a": 4.015, "c": 6.551}, "sites": [["Mg", "1a", 0, 0, 0], ["Mg", "1b", "1/3", "2/3", 0.3596], ["Zn", "1c", "2/3", "1/3", 0.7272], ["P", "1a", 0, 0, 0.6099], ["P", "1c", "2/3", "1/3", 0.1335]], "relaxed_in": "r²SCAN", "starting_structure": "a calculated one from the Materials Project"}, "values": {"stable_charges": null, "transition_levels": null}, "ground_state": {"method": "r²SCAN", "program": "our DFT code", "energy_above_hull_meV_per_atom": 15, "magnetic_order": "none"}, "notes_on_the_results": {"notes": ["Its levels in HSE06 aren't settled, since not every run finished soundly.", "Counting from the valence-band top, the study from r²SCAN's energies, in the same gap, has (+1/0) at 0.51 eV.", "These further numbers aren't settled. By HSE06's own states, at +1, 0 and −1, (+1/0) lies 0.28 eV above the valence-band top, and (0/−1) lies 0.04 eV below the conduction-band bottom. The energy of so spread an electron depends on the cell. At its one k-point, the perfect crystal's lowest empty level lies 0.25 eV above the conduction-band bottom, and the electron gains up to 0.14 eV by exchange with itself."]}, "run_times": {"this_property": ["Our DFT code, r²SCAN single point (5 atoms, 144 k-points): 5 s on 4 vCPUs (AMD EPYC).", "Our DFT code, HSE06 single point with band energies (5 atoms, 196 k-points, bands at 3 k-points): 33 s on 16 vCPUs (AMD EPYC).", "Our DFT code, r²SCAN single point with band energies (5 atoms, 243 k-points, bands at 4 k-points): 6 s on 4 vCPUs (AMD EPYC).", "Our DFT code, r²SCAN DFPT Γ-point phonons, permittivity and Born charges with their ground state (5 atoms, 196 k-points, 600-point k-mesh for the density and further k-points of its own for the field's response): 52 s on 4 vCPUs (AMD EPYC 9R45).", "pydefect, finite-size charge corrections, 27 runs: 2 to 3 s each on 4 vCPUs, summing to 73 s.", "Its runs, timed or not, include those on the perfect crystal, and the semilocal search for the defect's structures."]}}